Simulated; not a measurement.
{"formula": "KEu(CO3)2", "space_group": "C2/c", "property": "refractive index and optical absorption", "method": {"name": "r²SCAN by independent particles, moved to HSE06's gap, without excitons, local fields, phonons or spin–orbit coupling", "program": "dft", "known_error": "We have no test on magnets, and in our tests on 54 other crystals with direct gaps over 1.2 eV, it missed the refractive index measured below the gap by 3% on average."}, "notes": ["Spin–orbit coupling, which is left out, splits a partly filled f shell, and may change the gap and this spectrum markedly.", "The onsets share the error of HSE06's gap. We have no test on trivalent europium, whose empty 4f level may set the gap, and in our tests on three chalcogenides of divalent europium, whose gaps start from 4f levels, HSE06 was 1 to 1.5 eV narrower than the measured gap.", "The remaining notes are on the crystal's structure and ground state.", "r²SCAN puts Eu's filled 4f levels too high, which narrows the gap of a compound of divalent Eu or closes it, and its volume can be 5% too small. It also binds trivalent Eu too weakly, by about 0.6 eV for each Eu atom beyond its usual error, in our test against measurement.", "Beside the open 4f shell of trivalent Ce, Eu or Yb, the gap in r²SCAN usually opens at the 4f levels, and was 4 to 8 times too narrow in our tests on five oxides.", "r²SCAN can choose the wrong magnetic order, or give one to a crystal that really has none."], "caution": "Some of these results are doubtful; see the notes after them.", "values": {"refractive_index_at_long_wavelengths": 1.73, "electronic_permittivity": 2.98, "refractive_index_at_589_nm": 1.83, "refractive_index_at_589_nm_by_polarisation": {"along c": 1.64, "perpendicular to the bc plane": 1.85, "along b": 1.99}, "birefringence_at_long_wavelengths": 0.224, "birefringence_at_589_nm": 0.347, "abbe_number": null, "onset_of_direct_absorption_at_1_per_μm_eV": 2.73, "onset_above_band_gap_eV": 0.0, "onset_of_direct_absorption_at_10_per_μm_eV": 2.81, "direct_absorption_at_589_nm_per_μm": 0, "efficiency_of_an_ideal_solar_cell_0.5_μm_thick_by_direct_absorption_percent": 8.2}, "structure": {"cell": {"a": 8.579, "b": 9.697, "c": 6.961, "beta": 111.19}, "sites": [["K", "4e", 0, 0.1301, 0.25], ["Eu", "4e", 0, 0.5981, 0.25], ["C", "8f", 0.2372, 0.3825, 0.2656], ["O", "8f", 0.0915, 0.3867, 0.1156], ["O", "8f", 0.1707, 0.223, 0.7079], ["O", "8f", 0.2234, 0.0131, 0.6141]], "relaxed_in": "r²SCAN", "starting_structure": "a calculated one from the Alexandria database"}, "ground_state": {"method": "r²SCAN", "program": "dft", "energy_above_hull_meV_per_atom": 0, "magnetic_order": "ferromagnetic"}, "notes_on_the_results": {"notes": ["Every transition is moved up by 2.31 eV, which makes the least direct gap 2.73 eV, as in HSE06. That is also its band gap.", "The transition across r²SCAN's least direct gap, at Γ, is forbidden or nearly so: its Kane energy 2|p|²/m is under 0.01 eV. No transition at that point up to 3.0 eV higher has a mean Kane energy of 1 eV. But absorption is strong just above that gap, so the transition across the least direct gap doesn't describe the edge.", "The polarisations' onsets lie close together: their spread, from where one reaches 1 per μm to where all do, is 0.01 eV.", "Up to 10 eV, the mean ε₂, smoothed by 0.1 eV, has peaks of 3.1 at 3.0 eV, 1.4 at 3.6 eV and 0.41 at 4.9 eV.", "The mean index rises by 0.1923 from 656 to 486 nm, for an Abbe number of 4.3, which doesn't count, since the crystal absorbs at or near those wavelengths.", "Sunlight (AM1.5G) offers 3.7 mA/cm² above the band gap of 2.73 eV, of which a film 500 nm thick on a mirror, with no reflection at its front, absorbs 3.7. With only the radiative loss of a perfect absorber with that gap, a film's efficiency would be 8.2%. That is as uncertain as the absorption near the edge.", "The shift exceeds the gap that it corrects, so the strength of the absorption near the edge is uncertain. Where that absorption is strong, the index is uncertain too, even at long wavelengths. In a magnet one shift for all transitions is crude, and those within an ion's own shell, which colour many such crystals, are missing. Local fields, which are strong in a molecule or a molecular ion, would lower the index most along its bonds, and can halve the birefringence, though they hardly changed a carbonate's. r²SCAN misplaces the f levels of Eu, so the transitions from or to them are unreliable.", "The remaining notes are on the crystal's structure and ground state.", "Its Eu has a moment of about 6 μB, which marks it as trivalent, or nearly so. The real trivalent ion has no moment in its ground state, since its orbital moment, which is left out here, cancels its spin. r²SCAN also puts its one empty majority-spin 4f level at or just above the Fermi level, which closes any real gap or makes it far too narrow."]}, "run_times": {"this_property": ["HSE06 single point with band energies (20 atoms, 45 k-points, bands at 6 k-points, spin-polarised): 87 s on 16 vCPUs (Intel Xeon).", "r²SCAN single point with independent-particle optics (20 atoms, 192 k-points, 159 bands, k·p interpolation between the k-points, spin-polarised): 3.0 min on 16 vCPUs (Intel Xeon).", "r²SCAN single point with independent-particle optics (20 atoms, 192 k-points, 1 k-point for the optics, 48 empty bands, spin-polarised): 2.5 min on 16 vCPUs (Intel Xeon).", "Together these used 1.8 vCPU-hours."]}}